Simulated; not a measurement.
{"formula": "SrMo0.25Ge0.75O3", "space_group": "Pm-3m", "property": "random alloy", "of": {"alloy": "SrMo1-xGexO3", "x": 0.75}, "method": {"name": "r²SCAN+U (U = 2.7 eV on Mo) on a special quasirandom cell of 80 atoms, at 0 K and without the entropy of mixing; the gap is HSE06's without spin–orbit coupling, from that cell's highest filled level to its lowest empty one", "program": "The DFT code, and icet 4.0 for the arrangement", "known_error": "In our one test on a magnet of a 4d or 5d metal HSE06's gap was about 2 eV wider than the measured one, and in 44 magnetic insulators of 3d metals it missed by 0.7 eV on average."}, "notes": ["Those differ slightly, which adds to the error of any difference between the runs, and can by itself fail a check.", "The gap is that of one small arrangement, whose outermost levels may lie on a few atoms, so it can differ in a larger cell.", "In our tests two codes' mixing energies differed by up to 1.3 meV per atom, which here would be 0.03 eV in the interaction parameter.", "HSE06 can hold up the moments of an open d shell, and open a false gap in a compound that is really a metal, or make a real gap far too wide.", "r²SCAN+U can choose the wrong magnetic order for an end member, or give one to a crystal that really has none.", "The cell holds only 4 Mo atoms, so it is a rough stand-in for a random alloy.", "The distances are means over each shared site's 6 nearest atoms.", "Our list of phases has no other structure of this formula, so none was compared."], "values": {"band_gap_eV": 1.17, "mixing_energy_meV_per_atom": -0.7, "interaction_parameter_eV_per_shared_site": -0.02, "formation_energy_eV_per_atom": -2.547, "net_spin_moment_μB_per_atom": 0.0, "mean_sizes_of_spin_moments_in_atomic_spheres_μB": {"Mo": 1.02}, "density_g_per_cm3": 6.18, "volume_Å3_per_atom": 11.5, "volume_above_vegards_law_percent": 0.4, "mean_nearest_neighbour_distances_Å": {"Mo–O": 2.01, "Ge–O": 1.91}}, "structure": {"cell": {"a": 3.86}, "sites": [["Sr", "1a", 0, 0, 0], [{"Mo": 0.25, "Ge": 0.75}, "1b", 0.5, 0.5, 0.5], ["O", "3c", 0, 0.5, 0.5]], "relaxed_in": "r²SCAN+U", "starting_structure": "one between the relaxed SrMoO3 and SrGeO3, both begun in the structure of SrMoO3, which is a calculated one from the Materials Project"}, "ground_state": {"method": "r²SCAN+U", "program": "dft", "energy_above_hull_meV_per_atom": 70}, "notes_on_the_results": {"notes": ["By a learned potential, SrMoO3 would distort in this structure and gain 33 meV per atom. Its energy and volume leave that out, while the alloy's cell was free to distort, so the mixing energy may be too low, and the departure from Vegard's law may be the distortion's.", "Among measured and predicted phases the hull is of SrGeO3 (P-1) and SrMoO3 (P-1), and lies 71 meV per atom below the end members in this structure, from which the mixing energy is taken.", "The cell's spins were started in the antiferromagnetic order that was found for SrMoO3, with its ions' orbitals filled as in the end members. No other start was tried, so a lower state may exist, and a real alloy's spins may be disordered. The mixing energy is taken from each end member's own lowest state, which for SrGeO3 has no moments.", "The structure is the supercell's average, in SrMoO3's symmetry, and the atoms lie up to 0.29 Å from its sites. A learned potential took the relaxation's first steps, and DFT finished it.", "The formation energy is relative to fcc Sr (ferromagnetic in r²SCAN, unlike the real metal; the moments lower it by about 8 meV per atom), diamond Ge, Mo's fitted energy and O₂'s fitted energy."]}, "run_times": {"this_property": ["r²SCAN+U single point, 45 runs: from 3 s (5 atoms, 500 k-points, light settings) to 20 s (10 atoms, 648 k-points, spin-polarised) on 4 vCPUs (AMD EPYC), summing to 5.7 min.", "r²SCAN+U single point, 4 runs (20 atoms, 128 k-points, spin-polarised, light settings): 6 to 16 s each on 16 vCPUs, summing to 36 s.", "r²SCAN+U single point (80 atoms, 5×5×5 k-mesh, spin-polarised): 15 min on 32 vCPUs (AMD EPYC).", "r²SCAN+U search for the lowest filling of the orbitals, 4 runs (spin-polarised, light settings): from 4 s to 1.9 min (both of those: 10 atoms, 36 k-points) on 4 vCPUs (AMD EPYC), summing to 2.8 min.", "r²SCAN+U relaxation, 2 runs (5 atoms, spin-polarised, 5 steps): 11 s (686 k-points) and 13 s (588 k-points) on 4 vCPUs (AMD EPYC).", "r²SCAN+U relaxation, 11 runs (spin-polarised): from 8 s (10 atoms, 648 k-points, 4 steps) to 16 min (80 atoms, 48 k-points, 6 steps) on 16 vCPUs (AMD EPYC), summing to 18 min.", "r²SCAN+U single point, 9 runs (spin-polarised, light settings): from 3 s (5 atoms, 7×7×7 k-mesh) to 14 s (20 atoms, 108 k-points) on 4 vCPUs (AMD EPYC), summing to 62 s.", "r²SCAN+U single point (20 atoms, 128 k-points, spin-polarised, light settings): 13 s on 16 vCPUs (AMD EPYC).", "r²SCAN+U relaxation (10 atoms, 300 k-points, spin-polarised, 6 steps): 36 s on 16 vCPUs (AMD EPYC).", "r²SCAN+U single point with band energies (10 atoms, 648 k-points, bands at 165 k-points, spin-polarised): 9 s on 16 vCPUs (AMD EPYC).", "r²SCAN+U single point with band energies, 2 runs (80 atoms, 5×5×5 k-mesh, spin-polarised): 16 min (bands at 36 k-points) and 23 min (bands at 119 k-points) on 32 vCPUs (AMD EPYC).", "The learned potential PET-MAD, first guess at the structure, which DFT may not use (10 atoms): 14 s on 4 vCPUs (AMD EPYC).", "r²SCAN single point, 3 runs: from 7 s (5 atoms, 686 k-points) to 9 s (10 atoms, 350 k-points) on 4 vCPUs (AMD EPYC), summing to 25 s.", "r²SCAN relaxation (10 atoms, 160 k-points, 4 steps): 11 s on 4 vCPUs (AMD EPYC).", "r²SCAN single point with band energies, 2 runs (5 atoms, 686 k-points): 5 s (bands at 85 k-points) and 7 s (bands at 4 k-points) on 4 vCPUs (AMD EPYC).", "The learned potential PET-OMat, relaxations of the shaken end members, with the choice of their supercell (80 atoms): 1.9 min on 4 vCPUs (AMD EPYC).", "icet and the learned potential PET-OMat, search for a special quasirandom structure, and its relaxation to start DFT from (80 atoms): 88 s on 4 vCPUs (AMD EPYC).", "r²SCAN+U relaxation, unconverged (80 atoms, 48 k-points, spin-polarised, 6 steps): 2.7 h on 16 vCPUs (AMD EPYC).", "r²SCAN+U relaxation, unconverged, 2 runs (80 atoms, 48 k-points, spin-polarised, 6 steps): 22 to 31 min each on 16 vCPUs (AMD EPYC).", "HSE06 single point with band energies (80 atoms, 8 k-points, bands at 1 k-point, spin-polarised): 5.9 min on 32 vCPUs (AMD EPYC).", "PBEsol+U single point, 2 runs (80 atoms, 4 k-points, spin-polarised): 26 to 27 s each on 16 vCPUs (AMD EPYC).", "PBEsol+U search for the lowest filling of the orbitals (80 atoms, 4 k-points, spin-polarised, light settings): 4.7 min on 16 vCPUs (AMD EPYC).", "HSE06 single point with band energies (80 atoms, 8 k-points, bands at 1 k-point, spin-polarised): 36 min on 32 vCPUs (AMD EPYC).", "Together these used 116 vCPU-hours.", "Its runs, timed or not, include those on its pure end members."]}}